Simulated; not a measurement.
{"formula": "BaZrSeS2", "space_group": "P4/mmm", "property": "effective masses", "method": {"name": "r²SCAN+rVV10 without spin–orbit coupling or phonons, as the bare bands' conductivity masses, averaged over each edge's carriers at 300 K", "program": "The DFT code and BoltzTraP2 26.3.1", "known_error": "In our tests against HSE06 with spin–orbit coupling, r²SCAN's mean masses were 8% off for the electrons of 12 semiconductors and 13% off for the holes of nine, which were mostly too light."}, "notes": ["A carrier's mass is the harmonic mean over directions.", "The distance to the next band is the least at one k-point, among the states within 0.1 eV of the edge."], "caution": "The crystal's structure or ground state is in some doubt; see the notes after the results.", "values": {"electron_mass_mₑ": 0.26, "electron_masses_by_direction_mₑ": {"in the ab plane": 0.31, "along c": 0.2}, "electron_density_of_states_mass_mₑ": 0.79, "effective_density_of_conduction_states_at_300_K_per_cm3": 1.8e+19, "conduction_bottom_at": "Γ", "distance_to_the_next_conduction_band_eV": 0.0, "hole_mass_mₑ": 0.83, "hole_masses_by_direction_mₑ": {"in the ab plane": 0.62, "along c": 2.6}, "hole_density_of_states_mass_mₑ": 1.6, "effective_density_of_valence_states_at_300_K_per_cm3": 5.3e+19, "valence_top_at": "A", "distance_to_the_next_valence_band_eV": 0.01}, "structure": {"cell": {"a": 5.002, "c": 5.273}, "sites": [["Ba", "1a", 0, 0, 0], ["Zr", "1d", 0.5, 0.5, 0.5], ["Se", "1c", 0.5, 0.5, 0], ["S", "2e", 0, 0.5, 0.5]], "relaxed_in": "r²SCAN+rVV10", "starting_structure": "a calculated one from the Alexandria database"}, "ground_state": {"method": "r²SCAN+rVV10", "program": "dft", "energy_above_hull_meV_per_atom": 59, "magnetic_order": "none"}, "notes_on_the_results": {"notes": ["Two bands meet at the conduction bottom, to within 5 meV.", "The remaining notes are on the crystal's structure and ground state.", "At its size, the gap in r²SCAN+rVV10 is typically 20 to 40% too narrow, by our tests, and can be under half the real one."]}, "run_times": {"this_property": ["r²SCAN+rVV10 single point with band energies, 2 runs (5 atoms, 180 k-points): 10 s (bands at 50 k-points) and 10 s (bands at 224 k-points) on 4 vCPUs (AMD EPYC).", "r²SCAN+rVV10 single point with band energies, 4 runs (5 atoms, 180 k-points): from 6 s (bands at 244 k-points) to 12 s (bands at 253 k-points) on 16 vCPUs (AMD EPYC), summing to 31 s.", "BoltzTraP2, band interpolation and Boltzmann transport (5 atoms, 6 bands, 731 irreducible k-points): 41 s on 4 vCPUs (AMD EPYC).", "Together these used 12 vCPU-minutes."]}}